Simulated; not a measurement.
{"reaction": "ZrF4(OMe2) → ZrF4 + Me2O", "what": "Loss of OMe2 from (dimethyl ether)tetrafluorozirconium as a neutral molecule, in the gas", "ligands": {"OMe2": "dimethyl ether"}, "about": "Each species is calculated as one uncharged molecule in vacuum, in its lowest form found, whatever its form in a real solid, liquid or vapour. Molecules are chosen to fill series, and some have never been made.", "series": ["Loss of OMe2 from MF4(OMe2) as a neutral molecule, in the gas", "Loss of L from ZrF4L as a neutral molecule, in the gas", "Loss of OMe2 from Zr(OMe2)Z4 as a neutral molecule, in the gas"], "method": {"program": "The DFT code, in Gaussian basis sets, with all electrons and scalar relativity (X2C).", "structures": "Shapes, conformers and spins were searched with the learned potential OrbMol-v2. The lowest few of each spin were then relaxed in PBE0-D3(BJ), which also gave the harmonic vibrations. That used x2c-TZVPPall on C and H, and the energies' basis on other atoms.", "energies": "Single points on those structures, each with a search for lower electronic states, in x2c-TZVPPall (quadruple zeta from K on) with added diffuse functions, and with no counterpoise correction. Open shells are unrestricted, and so is a singlet where that lowers it. Each species has the spin that is lowest in ωB97M-V, which is the main method. ωB97M(2) is a double hybrid.", "CCSD(T)": "On restricted Hartree–Fock orbitals, in x2c-TZVPPall, plus MP2's change on going to x2c-QZVPPall with added diffuse functions. Hf to Hg instead have cc-pwCVTZ-PP and cc-pwCVQZ-PP, with core potentials. The valence is correlated, with any shells just under it, and the rest is frozen. It isn't extrapolated to a complete basis.", "thermal_terms": "An ideal gas at 1 bar, of rigid rotors with PBE0-D3(BJ)'s unscaled harmonic vibrations. The entropy of modes under about 100 cm⁻¹ is damped by Grimme's formula. Only one conformer counts, so entropies and free energies of floppy molecules are rough. All the methods share these terms, and the spin–orbit shift.", "charges_and_bond_orders": "Intrinsic charges and spin populations come from the DFT code's own form of intrinsic atomic orbitals, and bond orders are Wiberg–Mayer indices in similar orbitals.", "spin_orbit_coupling": "Its shift is that of self-consistent two-component PBE0, in a triple-zeta basis with spin–orbit core potentials on heavy atoms. A light degenerate radical has its first-order lowering instead, and a free F, Cl or Br atom has its hydride's shift plus that lowering (an atom's from the DFT code's built-in PBE atom)."}, "check_against_measurements": "This reaction counts as unchecked, as the check had too few cases like it. On 25 measured binding enthalpies of neutral ligands (mostly CO on transition metals, and amines and ethers on group 13), ωB97M-V is off by a mean of 13 kJ/mol (12%), and misses the marks that were set beforehand.", "check_of_the_search": "Of 139 random reactions that were searched again, with 2.5 times the effort and other random starts, 0 of 263 species and 2 of 32 saddles came out over 4 kJ/mol lower. The largest fall in a barrier was 41 kJ/mol (13%). The reaction enthalpies moved by a mean of 0.1 kJ/mol (0.04%). That leaves out 1 whose repeat hadn't ended.", "products_less_reactants": {"enthalpy_at_298_K_kJ_per_mol": {"ωB97M-V": 83.4, "PBE0-D3(BJ)": 73.9, "r²SCAN-D4": 79.4, "ωB97M(2)": 84.4, "CCSD(T)": 88.3}, "agreement": "The 5 values agree on its sign. They span 14 kJ/mol, or 17% of ωB97M-V's.", "its_parts_kJ_per_mol": {"ωB97M-V electronic energy": 90.6, "spin–orbit shift": 0.0, "PBE0-D3(BJ) zero-point energy": -6.6, "heating to 298 K": -0.6}, "PBE0-D3(BJ)_entropy_at_298_K_J_per_mol_K": 140, "ωB97M-V_Gibbs_energy_at_1_bar_kJ_per_mol": {"298 K": 42, "500 K": 11, "700 K": -18}, "D3(BJ)_dispersion's_part_of_PBE0's_value_kJ_per_mol": 11.9}, "the_broken_bond_in_PBE0-D3(BJ)": {"ligand": "OMe2", "distances_Å": {"Zr–O": 2.37}, "bond_order": 0.24, "relaxed_force_constant_N_per_m": 72, "ligand's_intrinsic_charge_e": 0.13, "ligand's_Bader_charge_e": 0.06, "electronic_energy_to_part_the_unrelaxed_fragments_kJ_per_mol": 106, "their_relaxation_afterwards_kJ_per_mol": {"the rest": -21, "the ligand": -3}}, "ceilings_on_the_rate": {"method": "A rough ceiling, as no path was searched: the equilibrium constant, times the rate at which the two products would rejoin if every collision of hard spheres 5 Å across did so, and at most kT/h. A barrier to rejoining, a change of spin or the need to line up makes the real rate lower, perhaps by powers of ten. It's the forward rate alone, in the high-pressure limit, so a small molecule at a reactor's pressure can be far slower, and a surface far faster. The rates aren't checked against measurements, and an error of 10 kJ/mol changes one 8-fold at 300 °C. The methods share their entropies, whose error can be tenfold too, and isn't in the spread.", "200 °C": {"log10_of_the_rate_per_s": {"ωB97M-V": 8.1, "PBE0-D3(BJ)": 9.2, "r²SCAN-D4": 8.5, "ωB97M(2)": 8.0, "CCSD(T)": 7.6}, "spread_across_methods_in_powers_of_ten": 1.6, "in_ωB97M-V": {"set_by": "the products' parting", "ΔH_kJ_per_mol": 81, "log10_of_the_prefactor_of_exp(−ΔH/RT)_per_s": 17.0}}, "300 °C": {"log10_of_the_rate_per_s": {"ωB97M-V": 9.7, "PBE0-D3(BJ)": 10.6, "r²SCAN-D4": 10.1, "ωB97M(2)": 9.6, "CCSD(T)": 9.3}, "spread_across_methods_in_powers_of_ten": 1.3, "in_ωB97M-V": {"set_by": "the products' parting", "ΔH_kJ_per_mol": 79, "log10_of_the_prefactor_of_exp(−ΔH/RT)_per_s": 16.9}}, "400 °C": {"log10_of_the_rate_per_s": {"ωB97M-V": 10.8, "PBE0-D3(BJ)": 11.6, "r²SCAN-D4": 11.1, "ωB97M(2)": 10.8, "CCSD(T)": 10.4}, "spread_across_methods_in_powers_of_ten": 1.1, "in_ωB97M-V": {"set_by": "the products' parting", "ΔH_kJ_per_mol": 77, "log10_of_the_prefactor_of_exp(−ΔH/RT)_per_s": 16.8}}}, "species": [{"species": "ZrF4(OMe2)", "name": "(dimethyl ether)tetrafluorozirconium", "formula": "C2H6F4OZr", "spin": "singlet", "starts_relaxed": {"by the learned potential": 40, "by DFT, until clearly higher": 1}, "in_PBE0-D3(BJ)": {"bonds_to_the_centre": [{"ligand": "F", "count": 3, "distances_Å": {"Zr–F": 1.913}, "bond_order": 0.78, "relaxed_force_constant_N_per_m": 359, "ligand's_intrinsic_charge_e": -0.52}, {"ligand": "F", "count": 1, "distances_Å": {"Zr–F": 1.902}, "bond_order": 0.83, "relaxed_force_constant_N_per_m": 388, "ligand's_intrinsic_charge_e": -0.5}, {"ligand": "OMe2", "count": 1, "distances_Å": {"Zr–O": 2.37}, "bond_order": 0.24, "relaxed_force_constant_N_per_m": 72, "ligand's_intrinsic_charge_e": 0.13}], "angles_degrees": {"F–Zr–F": [100, 116, 120], "F–Zr–O": [80, 179]}, "centre's_charge_e": {"intrinsic": 1.93, "Bader": 2.8}, "dipole_moment_D": 5.19, "highest_filled_level_eV": -9.21, "orbital_gap_eV": 8.59, "zero_point_energy_kJ_per_mol": 237.5, "entropy_at_298_K_J_per_mol_K": 446, "strongest_harmonic_infrared_bands_[cm⁻¹,km/mol]": [[626, 96], [648, 399], [658, 159], [947, 77], [1112, 74]], "atoms_Å": "Zr 0.000 0.000 0.000; F 0.767 0.636 1.633; F -0.235 -1.835 0.439; F -1.802 0.464 -0.445; F 1.204 -0.151 -1.478; C -0.310 2.789 -1.726; O 0.270 2.296 -0.524; C 1.524 2.908 -0.248; H -0.416 3.874 -1.659; H 0.319 2.530 -2.582; H -1.290 2.329 -1.826; H 1.396 3.992 -0.200; H 2.248 2.655 -1.027; H 1.862 2.536 0.715"}}, {"species": "ZrF4", "name": "zirconium tetrafluoride", "formula": "F4Zr", "spin": "singlet", "starts_relaxed": {"by the learned potential": 16, "by DFT, until clearly higher": 3}, "in_PBE0-D3(BJ)": {"bonds_to_the_centre": [{"ligand": "F", "count": 4, "distances_Å": {"Zr–F": 1.891}, "bond_order": 0.84, "relaxed_force_constant_N_per_m": 410, "ligand's_intrinsic_charge_e": -0.49}], "angles_degrees": {"F–Zr–F": [109, 110]}, "centre's_charge_e": {"intrinsic": 1.98, "Bader": 2.78}, "dipole_moment_D": 0.0, "highest_filled_level_eV": -12.21, "orbital_gap_eV": 11.0, "zero_point_energy_kJ_per_mol": 21.3, "entropy_at_298_K_J_per_mol_K": 322, "strongest_harmonic_infrared_bands_[cm⁻¹,km/mol]": [[173, 78], [680, 639]], "atoms_Å": "Zr 0.000 0.000 0.000; F -0.240 1.356 -1.296; F 0.973 0.693 1.466; F 0.957 -1.440 -0.766; F -1.689 -0.608 0.596"}}, {"species": "Me2O", "name": "dimethyl ether", "formula": "C2H6O", "smiles": "COC", "spin": "singlet"}], "run_times": ["search over shapes, conformers and spins, with the learned potential OrbMol-v2, 3 runs (5 to 14 atoms): 13 to 87 s each on 4 vCPUs (AMD EPYC).", "PBE0-D3(BJ) relaxations and vibrations, in the DFT code (14 atoms): 194 s on 8 vCPUs (AMD EPYC).", "single points in four functionals, with PBE0's charges and bond orders, in the DFT code (14 atoms): 95 s on 8 vCPUs (AMD EPYC).", "PBE0-D3(BJ) relaxations and vibrations, in the DFT code, 2 runs (5 to 9 atoms): 11 to 250 s each on 4 vCPUs (AMD EPYC).", "single points in four functionals, with PBE0's charges and bond orders, in the DFT code, 2 runs (5 to 9 atoms): 22 to 74 s each on 4 vCPUs (AMD EPYC).", "PBE0 single points without and with spin–orbit coupling, in the DFT code, 3 runs (5 to 14 atoms): 4 to 13 s each on 4 vCPUs (AMD EPYC).", "CCSD(T) in a triple-zeta basis, and MP2 in a quadruple-zeta one, in the DFT code (14 atoms): 344 s on 16 vCPUs (AMD EPYC).", "CCSD(T) in a triple-zeta basis, and MP2 in a quadruple-zeta one, in the DFT code, 2 runs (5 to 9 atoms): 9 to 29 s each on 8 vCPUs (AMD EPYC).", "PBE0-D3(BJ) single points of the two unrelaxed fragments, in the DFT code (5 atoms): 9 s on 4 vCPUs (AMD EPYC)."]}